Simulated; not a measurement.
{"property": "hyperfine couplings of a paramagnetic defect, as ESR and ENDOR would see them", "host": "zinc-blende InP", "formula": "InP", "defect": "O on a site of P next to Sn on a site of In", "symbol": "O_P–Sn_In", "charge": 1, "spin_S": "1/2", "method": "Every coupling is calculated by DFT, and not measured, in the plane-wave PAW program VASP 6.6.1 (a patched build), with the tensors as in Szász, Hornos, Marsman and Gali (Phys. Rev. B 88, 075202). Each is under its method's name: the screened hybrid HSE06; DD-PBE0, an unscreened hybrid with a share of 1/ε∞ = 0.103 of exact exchange (with ε∞ from r²SCAN in our DFT code); the meta-GGA r²SCAN; or the GGA PBEsol. With less exact exchange a trapped carrier tends to spread further. The cell has 216 sites, on r²SCAN's lattice from our DFT code, with one mean-value k-point, a cutoff of 400 eV and the PAW files In, O, P_GW and Sn_d_GW. The starting structure and the spin came from an earlier search over sites, shapes and spins, in r²SCAN and HSE06 in our DFT code. HSE06 relaxed it at that spin, aiming at forces under 0.05 eV/Å. Each method was then made self-consistent at that one structure and spin, from HSE06's orbitals. To show the one k-point's error, which is probably smaller in the hybrids, PBEsol was also run on a 2×2×2 Monkhorst–Pack mesh. The contact term includes VASP's perturbative term for the core's polarisation at O, which VASP finds with a GGA's potential in every method. It leaves out the frozen core's polarisation at In, P and Sn. No quadrupole coupling is given for In, as the field gradient there depends too much on the PAW file or on spin–orbit coupling. The calculation is scalar-relativistic, with no spin–orbit coupling, and so has no g shift and no orbital term. It has no vibrations either. Nuclear spins, moments and abundances are from EasySpin's table, after Stone (IAEA INDC(NDS)-0658 and 0650).", "lab_check": "For nuclei other than transition-metal guests' own, the method passed its check against 73 measured couplings of 45 centres: HSE06's median error in a coupling's size was 7%, with 65 within 30%. DD-PBE0's was 7%, r²SCAN's 10% and PBEsol's 19%. HSE06's median error in 16 measured quadrupole couplings' sizes was 8%, and 58 of 71 centres had the point group of their source's model. Signs weren't checked, and many of the measured values were read from abstracts or from others' tables. Another 8 measured centres have no finished calculation.", "known_error": "In tests in HSE06 on a few centres, the largest coupling of the atom with the most spin changed by up to 7% in a cell twice as large (5 centres, in SiC, AlN, Si₃N₄ and HfO₂), by up to 3% with a higher cutoff and finer grids (9 centres), and by under 1% when relaxed further (10). In the first two of those tests, weaker couplings changed by up to 11% and 6%. All of those were at the Γ point. For five more centres in smaller cells of InGaZnO₄, In₂O₃ and ZnO, three of them at a mean-value point, the higher cutoff and finer grids changed none by over 4%. In narrower gaps the spin reaches further, and the errors are larger: for Se⁺ in Si, in PBEsol, 512 sites on a mesh changed the nearest Si's coupling by about 20%, and a weaker one by over a factor of two. Each PAW file was tested on a few small radicals or free ions, against all-electron X2C in PySCF in the same functional, with the coupling's operator by our own code. Each isotope below has VASP's error in a for the worst test with s-like spin, and for the worst with pure p or d spin, whose a comes from polarisation alone, where there was such a test. Those errors are percentages of the all-electron HSE06 value, and a positive one lies on the side away from zero. With p or d spin, much of r²SCAN's and PBEsol's difference from HSE06 in a is this error in the core's treatment, so b and the atoms' spins compare the functionals more fairly. The field gradients weren't tested in that way. Quadrupole couplings of B, Zn, Ga, Ge and In may be somewhat off. Searching 61 defects again, with three times the random moves, found a lower state at 7 of their 183 stable charges (4%).", "definitions": "Couplings are for H = S·A·I, with the state's whole spin S, and include the sign of the isotope's magnetic moment. The isotropic part a is the contact term. The axial part b is half of the dipolar principal value of largest size, so an axial tensor has a + 2b along its axis and a − b across it. At g = 2, 28.0 MHz splits a line by 1 mT. Vzz is the electric field gradient's principal value of largest size, and η is |Vxx − Vyy|/|Vzz|. In the methods other than HSE06, b and Vzz are from the principal values whose axes lie nearest to HSE06's. An atom's spin is the net spin, in electrons, of all the space that is nearer to it than to any other atom, so a vacancy's is shared among its neighbours. The parts by angular momentum are those within its PAW sphere, which misses much of a diffuse orbital and can take in some of a neighbour's. Places are in Å from the defect's middle. They and the axes are in the Cartesian frame of the primitive cell below. A small v is a vacancy.", "notes": ["In the search this charge was never the lowest, at any Fermi level in the gap, so it would be seen only out of equilibrium, as after light or irradiation."], "structure_in_HSE06": {"in_words": "One Sn lies on a 4-fold site of In, with 3 P at 2.54 Å and 1 O at 3.08 Å. One O lies 0.52 Å from a 4-fold site of P, with 3 In at 2.21 Å. Those two atoms are 3.08 Å apart.", "atoms_as_element_x_y_z_spin": ["Sn 0.89 0.89 -0.89 0.39", "O -0.89 -0.89 0.89 0.10", "In 0.67 -2.00 2.00 0.01", "In -2.00 0.67 2.00 0.01", "In -2.00 -2.00 -0.67 0.01", "P 2.38 2.38 0.53 0.10", "P 2.38 -0.53 -2.38 0.10", "P -0.54 2.38 -2.38 0.10"]}, "spin_on_all_atoms_by_element": {"HSE06": {"In": 0.09, "O": 0.1, "P": 0.42, "Sn": 0.39}, "DD-PBE0": {"In": 0.1, "O": 0.1, "P": 0.44, "Sn": 0.36}, "r²SCAN": {"In": 0.09, "O": 0.1, "P": 0.44, "Sn": 0.37}, "PBEsol": {"In": 0.12, "O": 0.1, "P": 0.47, "Sn": 0.31}, "PBEsol on the mesh": {"In": 0.12, "O": 0.1, "P": 0.46, "Sn": 0.32}}, "isotopes": {"¹¹⁹Sn": {"I": "1/2", "γ/2π_MHz/T": -15.966, "natural_abundance_percent": 8.59, "tests_on_radicals": {"with s-like spin": {"all_electron_a_in_HSE06_MHz": -4108, "VASP's_error_percent": {"HSE06": -2, "r²SCAN": -3, "PBEsol": 4}}, "with pure p spin": {"all_electron_a_in_HSE06_MHz": -1134, "VASP's_error_percent": {"HSE06": -9, "r²SCAN": -22, "PBEsol": 8}}, "VASP's_error_in_b_in_HSE06_percent": 0}}, "¹⁷O": {"I": "5/2", "γ/2π_MHz/T": -5.774, "Q_barn": -0.0256, "natural_abundance_percent": 0.038, "tests_on_radicals": {"with s-like spin": {"all_electron_a_in_HSE06_MHz": -275, "VASP's_error_percent": {"HSE06": 3, "r²SCAN": 15, "PBEsol": 6}}, "with pure p spin": {"all_electron_a_in_HSE06_MHz": -58.8, "VASP's_error_percent": {"HSE06": 5, "r²SCAN": 69, "PBEsol": 19}}, "VASP's_error_in_b_in_HSE06_percent": 2}}, "³¹P": {"I": "1/2", "γ/2π_MHz/T": 17.251, "natural_abundance_percent": 100.0, "tests_on_radicals": {"with s-like spin": {"all_electron_a_in_HSE06_MHz": 1159, "VASP's_error_percent": {"HSE06": 2, "r²SCAN": -4, "PBEsol": 3}}, "with pure p spin": {"all_electron_a_in_HSE06_MHz": 131, "VASP's_error_percent": {"HSE06": 14, "r²SCAN": -21, "PBEsol": 31}}, "VASP's_error_in_b_in_HSE06_percent": -1}}, "¹¹⁵In": {"I": "9/2", "γ/2π_MHz/T": 9.386, "Q_barn": 0.77, "natural_abundance_percent": 95.71, "tests_on_radicals": {"with s-like spin": {"all_electron_a_in_HSE06_MHz": 3007, "VASP's_error_percent": {"HSE06": -1, "r²SCAN": 1, "PBEsol": 4}}, "with pure p spin": {"all_electron_a_in_HSE06_MHz": -489, "VASP's_error_percent": {"HSE06": 8, "r²SCAN": 53, "PBEsol": 2}}, "VASP's_error_in_b_in_HSE06_percent": 2}}}, "about_the_shells": "No symmetry was imposed on the runs. The approximate point group has those of the crystal's operations that keep the nearby atoms within 0.07 Å (0.2 Å in a flexible network, if its bonds match), and the main spins and their couplings within 15%, in HSE06 or on a mesh if one was run. Spins and tensors are averaged over it, since the supercell and its k-point often have less symmetry than the defect. Where they split like nuclei by more than that, the group found is too low. A shell is the nuclei of one element that lie about as far from the defect's middle and whose principal values match within about 5% of the largest, by symmetry or by chance. Its values are their mean, and its place, neighbours and axis are those of one of them. Only the defect's own atoms, those with the most spin and the most strongly coupled are given, and none that lies nearly as close to the defect's image in the next cell. The values are for one frozen structure, whose spin can be gathered on fewer atoms than ESR finds. A real centre that hops or tunnels between like distortions shows their average, and one on another of the host's sites may differ.", "approximate_point_group": "C3v", "shells": [{"nucleus": "¹¹⁹Sn", "count": 1, "role": "the defect's own and the one with the most spin in HSE06", "place_Å": "0.89 0.89 -0.89", "neighbours": "3 P at 2.54 Å", "spin_on_each_atom": {"HSE06": 0.392, "DD-PBE0": 0.356, "r²SCAN": 0.37, "PBEsol": 0.314, "PBEsol on the mesh": 0.317}, "spin_in_its_sphere_in_HSE06": {"s": 0.118, "p": 0.168, "d": -0.001, "f": 0.002}, "isotropic_a_MHz": {"HSE06": -5407, "DD-PBE0": -4978, "r²SCAN": -5436, "PBEsol": -4420, "PBEsol on the mesh": -4502}, "axial_b_MHz": {"HSE06": -318, "DD-PBE0": -286, "r²SCAN": -298, "PBEsol": -246, "PBEsol on the mesh": -248}, "principal_values_in_HSE06_MHz": [-6042, -5089, -5089], "axis_of_b_in_HSE06": "-0.58 -0.58 0.58"}, {"nucleus": "¹⁷O", "count": 1, "role": "the defect's own", "place_Å": "-0.89 -0.89 0.89", "from_the_nearest_atom_with_the_most_spin_Å": 3.08, "neighbours": "3 In at 2.21 Å", "spin_on_each_atom": {"HSE06": 0.099, "DD-PBE0": 0.1, "r²SCAN": 0.103, "PBEsol": 0.1, "PBEsol on the mesh": 0.102}, "spin_in_its_sphere_in_HSE06": {"s": 0.009, "p": 0.054}, "isotropic_a_MHz": {"HSE06": -75.1, "DD-PBE0": -73.2, "r²SCAN": -77.8, "PBEsol": -74.2, "PBEsol on the mesh": -72.0}, "core's_part_of_a_in_HSE06_MHz": 7.88, "axial_b_MHz": {"HSE06": -10.3, "DD-PBE0": -10.5, "r²SCAN": -11.2, "PBEsol": -9.75, "PBEsol on the mesh": -10.4}, "principal_values_in_HSE06_MHz": [-95.7, -64.8, -64.8], "axis_of_b_in_HSE06": "-0.58 -0.58 0.58", "quadrupole_coupling_eQVzz/h_MHz": {"HSE06": 5.59, "DD-PBE0": 5.29, "r²SCAN": 5.15, "PBEsol": 5.02, "PBEsol on the mesh": 4.96}, "η_in_HSE06": 0.0}, {"nucleus": "³¹P", "count": 3, "place_Å": "-0.54 2.38 -2.38", "from_the_nearest_atom_with_the_most_spin_Å": 2.54, "neighbours": "1 Sn at 2.54 Å and 3 In at 2.59 Å", "spin_on_each_atom": {"HSE06": 0.098, "DD-PBE0": 0.097, "r²SCAN": 0.098, "PBEsol": 0.091, "PBEsol on the mesh": 0.092}, "spin_in_its_sphere_in_HSE06": {"s": 0.004, "p": 0.049, "d": 0.002}, "isotropic_a_MHz": {"HSE06": 65.7, "DD-PBE0": 58.8, "r²SCAN": 81.4, "PBEsol": 57.5, "PBEsol on the mesh": 57.9}, "axial_b_MHz": {"HSE06": 34.1, "DD-PBE0": 33.7, "r²SCAN": 33.9, "PBEsol": 31.1, "PBEsol on the mesh": 31.4}, "principal_values_in_HSE06_MHz": [134, 33.9, 29.3], "axis_of_b_in_HSE06": "0.22 -0.69 0.69"}, {"nucleus": "¹¹⁵In", "count": 3, "place_Å": "3.88 3.88 -0.94", "from_the_nearest_atom_with_the_most_spin_Å": 4.23, "neighbours": "4 P at 2.55 to 2.59 Å", "spin_on_each_atom": {"HSE06": 0.019, "DD-PBE0": 0.019, "r²SCAN": 0.018, "PBEsol": 0.019, "PBEsol on the mesh": 0.019}, "spin_in_its_sphere_in_HSE06": {"s": 0.003, "p": 0.015, "d": 0.005}, "isotropic_a_MHz": {"HSE06": 61.4, "DD-PBE0": 58.0, "r²SCAN": 56.9, "PBEsol": 57.9, "PBEsol on the mesh": 58.7}, "axial_b_MHz": {"HSE06": 10.7, "DD-PBE0": 10.5, "r²SCAN": 10.6, "PBEsol": 9.96, "PBEsol on the mesh": 9.91}, "principal_values_in_HSE06_MHz": [82.8, 51.7, 49.9], "axis_of_b_in_HSE06": "-0.52 -0.52 0.68"}, {"nucleus": "³¹P", "count": 3, "place_Å": "5.32 -0.59 -5.32", "from_the_nearest_atom_with_the_most_spin_Å": 6.44, "neighbours": "4 In at 2.55 to 2.56 Å", "spin_on_each_atom": {"HSE06": 0.021, "DD-PBE0": 0.022, "r²SCAN": 0.023, "PBEsol": 0.023, "PBEsol on the mesh": 0.024}, "spin_in_its_sphere_in_HSE06": {"s": 0.001, "p": 0.011}, "isotropic_a_MHz": {"HSE06": 25.4, "DD-PBE0": 23.9, "r²SCAN": 29.5, "PBEsol": 25.0, "PBEsol on the mesh": 25.3}, "axial_b_MHz": {"HSE06": 7.32, "DD-PBE0": 7.77, "r²SCAN": 7.87, "PBEsol": 8.02, "PBEsol on the mesh": 8.17}, "principal_values_in_HSE06_MHz": [40.0, 18.3, 17.8], "axis_of_b_in_HSE06": "-0.66 0.38 0.66"}, {"nucleus": "¹¹⁵In", "count": 3, "place_Å": "0.67 -2.00 2.00", "from_the_nearest_atom_with_the_most_spin_Å": 4.09, "neighbours": "1 O at 2.21 Å and 3 P at 2.55 to 2.58 Å", "spin_on_each_atom": {"HSE06": 0.007, "DD-PBE0": 0.009, "r²SCAN": 0.007, "PBEsol": 0.011, "PBEsol on the mesh": 0.01}, "spin_in_its_sphere_in_HSE06": {"p": 0.005, "d": -0.001}, "isotropic_a_MHz": {"PBEsol": 5.4, "PBEsol on the mesh": 2.13}, "axial_b_MHz": {"HSE06": 2.85, "DD-PBE0": 3.35, "r²SCAN": 2.87, "PBEsol": 3.9, "PBEsol on the mesh": 3.71}, "principal_values_in_HSE06_MHz": [-14.7, -14.4, -6.01], "axis_of_b_in_HSE06": "0.69 -0.51 0.51"}, {"nucleus": "¹¹⁵In", "count": 3, "place_Å": "6.80 6.80 -0.89", "from_the_nearest_atom_with_the_most_spin_Å": 8.36, "neighbours": "4 P at 2.56 Å", "spin_on_each_atom": {"HSE06": 0.003, "DD-PBE0": 0.003, "r²SCAN": 0.003, "PBEsol": 0.004, "PBEsol on the mesh": 0.004}, "spin_in_its_sphere_in_HSE06": {"p": 0.002, "d": 0.001}, "isotropic_a_MHz": {"HSE06": 11.0, "DD-PBE0": 11.9, "r²SCAN": 11.8, "PBEsol": 13.8, "PBEsol on the mesh": 13.0}, "axial_b_MHz": {"HSE06": 1.46, "DD-PBE0": 1.56, "r²SCAN": 1.62, "PBEsol": 1.71, "PBEsol on the mesh": 1.75}, "principal_values_in_HSE06_MHz": [13.9, 9.71, 9.35], "axis_of_b_in_HSE06": "-0.51 -0.51 0.69"}, {"nucleus": "¹¹⁵In", "count": 6, "place_Å": "3.83 -2.05 -0.87", "from_the_nearest_atom_with_the_most_spin_Å": 4.16, "neighbours": "4 P at 2.55 to 2.59 Å", "spin_on_each_atom": {"HSE06": -0.001, "DD-PBE0": -0.001, "r²SCAN": -0.001, "PBEsol": 0.0, "PBEsol on the mesh": 0.0}, "spin_in_its_sphere_in_HSE06": {"p": -0.002}, "isotropic_a_MHz": {"HSE06": -8.41, "DD-PBE0": -6.65, "r²SCAN": -6.03, "PBEsol": -3.95, "PBEsol on the mesh": -3.74}, "axial_b_MHz": {"HSE06": -1.06, "DD-PBE0": -0.93, "r²SCAN": -1.27, "PBEsol": -0.79, "PBEsol on the mesh": -0.82}, "principal_values_in_HSE06_MHz": [-10.5, -7.59, -7.11], "axis_of_b_in_HSE06": "0.46 -0.52 0.73"}], "agreement_between_methods": {"about": "Each is against HSE06. The overlap is 1 − Σ|s − s′|/Σ(|s| + |s′|) over all atoms, and is 1 where their spins are the same. The counts and the mean are over the shells above that have a principal value of 5 MHz or more in HSE06, and the mean is of the changes' sizes, in the principal value whose axis lies nearest to that of HSE06's largest.", "DD-PBE0": {"overlap_of_the_atoms'_spins": 0.96, "shells_with_the_same_sign_of_a": "8 of 8", "same_strongest_shell": true, "mean_change_in_the_largest_principal_value_percent": 11}, "r²SCAN": {"overlap_of_the_atoms'_spins": 0.97, "shells_with_the_same_sign_of_a": "8 of 8", "same_strongest_shell": true, "mean_change_in_the_largest_principal_value_percent": 12}, "PBEsol": {"overlap_of_the_atoms'_spins": 0.9, "shells_with_the_same_sign_of_a": "7 of 8", "same_strongest_shell": true, "mean_change_in_the_largest_principal_value_percent": 28}}, "host_crystal": {"space_group": "F-43m", "primitive_cell_Å": ["2.9534 -2.9534 0.0000", "-2.9534 0.0000 -2.9533", "2.9534 2.9534 0.0000"], "supercell_matrix": [[-3, -6, -3], [-3, 0, 3], [-3, 0, -3]], "nearest_image_Å": 17.7}, "run_times": ["a rough start in PBEsol or PBEsol+U, an HSE06 relaxation, and the couplings in HSE06 and then in the three other methods, and in PBEsol on a mesh, in VASP (216 atoms): 33,046 s on 32 vCPUs (AMD EPYC)."]}